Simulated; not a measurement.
{"property": "migration barrier of a dopant or an impurity", "host": "NiSi", "host_structure": "orthorhombic", "guest": "Ge", "defect": "Ge on a site of Si, paired with a vacancy of Si", "definition": "The highest point of the lowest path that was found on which the guest can travel without end in at least one direction, counted from the defect's lowest form (a form is a relaxed local minimum). As for diffusion in equilibrium, the path needn't pass through that form, though a guest that starts there has to get out of it first. Only paths on which the vacancy stays within 4.7 Å of the guest's site count, so the path has any way that the vacancy needs round the guest as well as their exchange. At most one host atom may be on a site of another element, and it has to stay near the guest. It leaves out the energy to form the vacancy.", "method": "Plane-wave PAW DFT in our DFT code, on the host's r²SCAN lattice, with the supercell fixed and all atoms free. Forms were relaxed from many starts and joined by climbing-image elastic bands, in r²SCAN at 420 eV, in 96 sites with 2×2×2 k-points. In all it took 32 relaxations and 66 bands in r²SCAN. r²SCAN's barrier is from single points on the deciding structures, at 520 eV with 4×4×4 k-points. It has no spin polarisation. There is no zero-point, thermal, spin–orbit or added dispersion term.", "known_errors": "r²SCAN missed 10 measured activation energies of solutes in Cu and Al by 0.23 eV on average (at worst 0.56 too low). No other host was checked. The search can miss a lower form or path. A second one, with other random starts and twice the effort, moved 3 of 97 barriers by over 0.1 eV. VASP, on the same structures, came within 0.02 eV of 18 r²SCAN barriers of closed-shell defects in hosts with a gap, on average, and 0.11 at worst.", "migration_barrier_eV": {"r2SCAN": 1.52}, "r2SCAN_barrier_is_for_travel": "along [0 1 0]", "highest_hop_in_which_the_guest_moves": {"top_over_the_lowest_form_eV": {"r2SCAN": 0.87}, "top_over_its_own_lower_end_in_r2SCAN_as_relaxed_eV": 0.87}, "directions": {"about": "These are r²SCAN's as relaxed, and those by extent count from form A. Directions and planes are in the conventional cell, and stand for their equivalents, which together may span more dimensions than one path does. All but the lowest had a lighter search, and so are upper bounds.", "r2SCAN_barriers_by_extent_of_travel_eV": {"along [0 1 0]": 1.52, "in all three dimensions": 1.65}}, "path": {"about": "Structures and energies here are r²SCAN's as relaxed, before the final single points, and energies count from form A. A letter stands for all of a form's copies by symmetry, and a hop may be taken either way. Up to five of the lowest forms are listed, with those on the path. Other atoms than those named may lie well off their sites.", "forms": {"A": {"r2SCAN_energy_eV": 0.0, "is": "Ge on a site of Si, with a site of Si empty 2.6 Å from its own. Nearest to the guest are 6 Ni at 2.31 to 2.53 Å and 1 Si at 2.61 Å."}, "B": {"r2SCAN_energy_eV": 0.07, "is": "Ge on a site of Si, with a site of Si empty 3.1 Å from its own. Nearest to the guest are 6 Ni at 2.32 to 2.47 Å and 2 Si at 2.67 Å."}, "C": {"r2SCAN_energy_eV": 0.1, "is": "Ge on a site of Si, with a site of Si empty 3.8 Å from its own. Nearest to the guest are 6 Ni at 2.30 to 2.43 Å and 2 Si at 2.70 to 2.71 Å."}, "D": {"r2SCAN_energy_eV": 0.11, "is": "Ge on a site of Si, with a site of Si empty 3.3 Å from its own. Nearest to the guest are 6 Ni at 2.29 to 2.45 Å and 2 Si at 2.67 to 2.69 Å."}, "E": {"r2SCAN_energy_eV": 0.11, "is": "Ge on a site of Si, with a site of Si empty 3.1 Å from its own. Nearest to the guest are 6 Ni at 2.30 to 2.46 Å and 2 Si at 2.72 Å."}, "F": {"r2SCAN_energy_eV": 0.11, "is": "Ge on a site of Si, with a site of Si empty 4.5 Å from its own. Nearest to the guest are 6 Ni at 2.31 to 2.43 Å and 2 Si at 2.69 Å."}}, "hops": [{"hop": 1, "between": ["A", "F"], "largest_moves": "Si by 3.2 Å", "r2SCAN_energies_along_it_eV": [0.0, 0.46, 1.26, 1.52, 1.36, 1.16, 0.94, 0.71, 0.26, 0.11], "is_the_highest": true}, {"hop": 2, "between": ["A", "A"], "largest_moves": "Ge by 2.4 Å", "r2SCAN_energies_along_it_eV": [0.0, 0.19, 0.68, 0.87, 0.66, 0.18, 0.0]}], "a_sequence_of_hops_that_repeats": [1, 1, 2], "at_the_highest_saddle": "Nearest to the guest are 6 Ni at 2.32 to 2.51 Å and 1 Si at 2.64 Å."}, "r2SCAN_as_relaxed_by_sites_in_the_supercell_eV": {"96": 1.52}, "structures": {"about": "The cells are the host's r²SCAN ones. The atoms are those within 4.5 Å of the guest, in Å from it, as r²SCAN relaxed them. The saddle needn't lie beside the lowest form.", "space_group": "Pnma (62)", "conventional_cell_ang": [[5.101, 0.0, 0.0], [0.0, 3.352, 0.0], [0.0, 0.0, 5.566]], "supercell_ang": [[0.0, 0.0, -11.131], [0.0, -10.057, -5.566], [-10.202, 0.0, -5.566]], "lowest_form": ["Ge 0.00 0.00 0.00", "Ni -0.83 1.64 1.39", "Ni 1.80 -0.09 -1.51", "Ni -0.73 -0.14 -2.24", "Ni -0.86 -1.81 1.32", "Ni 1.71 1.63 0.64", "Ni 1.70 -1.76 0.63", "Si -1.73 -1.73 -0.92", "Si -2.41 -0.06 1.85", "Si 0.02 3.22 0.00", "Si 2.65 -0.07 1.88", "Si 0.80 1.58 -2.74", "Si 0.83 1.59 2.85", "Si 0.83 -1.77 -2.77", "Si 0.11 -3.42 0.01", "Si 0.83 -1.77 2.82", "Ni -0.77 -0.10 3.42", "Ni -3.32 -0.14 -1.50", "Ni -3.38 1.59 0.63", "Si 3.38 1.59 -0.88", "Ni -3.39 -1.75 0.63", "Si 3.38 -1.75 -0.90", "Ni 1.77 3.25 -1.48", "Ni -0.72 3.29 -2.19", "Ni -0.77 -3.42 -2.17", "Ni 1.79 -3.43 -1.49", "Si -2.44 -0.08 -3.66", "Si -2.42 3.25 1.85", "Ni 1.78 -0.10 4.09"], "highest_saddle": ["Ge 0.00 0.00 0.00", "Ni -0.86 1.65 1.38", "Ni -0.69 -0.21 -2.24", "Ni 1.80 -0.10 -1.52", "Ni -0.90 -1.80 1.31", "Ni 1.67 1.65 0.64", "Ni 1.69 -1.76 0.61", "Si -1.78 -1.72 -0.91", "Si -2.44 -0.04 1.86", "Si 2.60 -0.07 1.87", "Si -0.02 3.24 0.00", "Si 0.83 1.58 -2.74", "Si 0.80 1.61 2.85", "Si 0.08 -3.40 0.00", "Si 0.80 -1.76 2.80", "Si 0.85 -1.80 -2.80", "Ni -0.79 -0.10 3.42", "Ni -3.40 -0.13 -1.42", "Si 3.35 1.60 -0.90", "Ni -3.43 1.61 0.65", "Ni -3.43 -1.73 0.63", "Si 3.37 -1.74 -0.90", "Si -2.34 0.97 -2.98", "Ni 1.74 3.27 -1.48", "Ni -0.76 3.26 -2.21", "Ni -0.80 -3.37 -2.18", "Ni 1.78 -3.43 -1.49", "Ni 1.74 -0.09 4.09", "Si -2.44 3.27 1.84"]}, "warnings_in_any_run_including_those_set_aside": {"cutoff_below_recommended": "The cutoff of 420 eV is below the recommended 500 eV.", "neb_end_point": "The last end point is at least 1.075 eV higher than another geometry on the same side of the energy maximum, so the barrier from this end point is underestimated."}, "run_times": ["a stretch of the search, which is many r²SCAN relaxations and elastic bands, in our DFT code, 5 runs (95 atoms): 2,305 to 6,448 s each on 16 vCPUs (AMD EPYC).", "r²SCAN single point, at the higher cutoff and on the finer mesh, in our DFT code, 8 runs (95 atoms): 162 to 261 s each on 16 vCPUs (AMD EPYC)."]}